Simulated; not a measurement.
{"formula": "Al5C3N", "space_group": "P6_3/mmc", "property": "shifts of the vibrations at Γ with pressure", "method": {"name": "harmonic modes at Γ, from force constants by perturbation theory in r²SCAN, in cells with 2% less and more volume, with the shape and atoms relaxed", "program": "The DFT code, with our own scripts for the modes and their slopes", "known_error": "In our tests on 14 insulators without moments, half of 62 measured slopes, all under 10 cm⁻¹ per GPa, were met within 0.4, and nine in ten within 1.1."}, "notes": ["A Grüneisen parameter is −d ln ν/d ln V, and a slope is that times the frequency over the bulk modulus, both at zero pressure and 0 K.", "In our tests, two codes' Grüneisen parameters differed by up to 0.15 for lines above 170 cm⁻¹, and mostly by up to 0.4 for those from 90 to 150, and none under 90 was compared. For a line near 90 cm⁻¹ that pressure softens fast, they were −5.9 and −4.4.", "Polar modes are taken at their transverse frequencies.", "The remaining notes are on the crystal's structure and ground state.", "A measured crystal that otherwise matches it is reported with a distortion to a lower symmetry, which the calculated one lacks.", "The gap in r²SCAN is typically 20 to 30% too narrow, by our tests."], "values": {"highest_mode_slope_cm-1_per_GPa": 5.5, "highest_mode_gruneisen_parameter": 1.16, "least_gruneisen_parameter_of_modes_from_50_cm-1": 0.1, "modes": [{"frequency_cm-1": 91, "symmetry": "E2g", "allowed_in": "Raman", "gruneisen_parameter": 0.7, "slope_cm-1_per_GPa": 0.4, "kinetic_energy_and_motion": "Al 70%, C 18%"}, {"frequency_cm-1": 112, "symmetry": "E2u", "allowed_in": "neither Raman nor infrared", "gruneisen_parameter": 0.3, "slope_cm-1_per_GPa": 0.2, "kinetic_energy_and_motion": "Al 80%, C 20%"}, {"frequency_cm-1": 165, "symmetry": "B2u", "allowed_in": "neither Raman nor infrared", "gruneisen_parameter": 2.1, "slope_cm-1_per_GPa": 2.0, "kinetic_energy_and_motion": "Al 72%, C 28%"}, {"frequency_cm-1": 166, "symmetry": "B1g", "allowed_in": "neither Raman nor infrared", "gruneisen_parameter": 1.3, "slope_cm-1_per_GPa": 1.2, "kinetic_energy_and_motion": "Al 77%"}, {"frequency_cm-1": 168, "symmetry": "E1u", "allowed_in": "infrared", "gruneisen_parameter": 0.1, "slope_cm-1_per_GPa": 0.1, "kinetic_energy_and_motion": "Al 78%, C 15%"}, {"frequency_cm-1": 204, "symmetry": "E1g", "allowed_in": "Raman", "gruneisen_parameter": 0.93, "slope_cm-1_per_GPa": 1.1, "kinetic_energy_and_motion": "Al 74%, C 26%"}, {"frequency_cm-1": 226, "symmetry": "A2u", "allowed_in": "infrared", "gruneisen_parameter": 2.54, "slope_cm-1_per_GPa": 3.2, "kinetic_energy_and_motion": "Al 74%, C 25%"}, {"frequency_cm-1": 228, "symmetry": "E2u", "allowed_in": "neither Raman nor infrared", "gruneisen_parameter": 0.47, "slope_cm-1_per_GPa": 0.6, "kinetic_energy_and_motion": "Al 74%, C 26%"}, {"frequency_cm-1": 279, "symmetry": "E2g", "allowed_in": "Raman", "gruneisen_parameter": 1.4, "slope_cm-1_per_GPa": 2.2, "kinetic_energy_and_motion": "Al 94%"}, {"frequency_cm-1": 288, "symmetry": "E1g", "allowed_in": "Raman", "gruneisen_parameter": 1.33, "slope_cm-1_per_GPa": 2.1, "kinetic_energy_and_motion": "Al 97%"}, {"frequency_cm-1": 300, "symmetry": "E1u", "allowed_in": "infrared", "gruneisen_parameter": 0.74, "slope_cm-1_per_GPa": 1.2, "kinetic_energy_and_motion": "Al 73%, N 16%"}, {"frequency_cm-1": 304, "symmetry": "E2g", "allowed_in": "Raman", "gruneisen_parameter": 0.83, "slope_cm-1_per_GPa": 1.4, "kinetic_energy_and_motion": "Al 78%"}, {"frequency_cm-1": 317, "symmetry": "A1g", "allowed_in": "Raman", "gruneisen_parameter": 1.66, "slope_cm-1_per_GPa": 2.9, "kinetic_energy_and_motion": "Al 85%, C 15%"}, {"frequency_cm-1": 355, "symmetry": "B1g", "allowed_in": "neither Raman nor infrared", "gruneisen_parameter": 1.92, "slope_cm-1_per_GPa": 3.8, "kinetic_energy_and_motion": "Al 96%"}, {"frequency_cm-1": 389, "symmetry": "A2u", "allowed_in": "infrared", "gruneisen_parameter": 1.16, "slope_cm-1_per_GPa": 2.5, "kinetic_energy_and_motion": "Al 92%"}, {"frequency_cm-1": 408, "symmetry": "B2u", "allowed_in": "neither Raman nor infrared", "gruneisen_parameter": 1.2, "slope_cm-1_per_GPa": 2.7, "kinetic_energy_and_motion": "Al 88%"}, {"frequency_cm-1": 433, "symmetry": "E1u", "allowed_in": "infrared", "gruneisen_parameter": 2.65, "slope_cm-1_per_GPa": 6.4, "kinetic_energy_and_motion": "C 83%, Al 17%; stretches Al–C"}, {"frequency_cm-1": 433, "symmetry": "E2u", "allowed_in": "neither Raman nor infrared", "gruneisen_parameter": 2.65, "slope_cm-1_per_GPa": 6.4, "kinetic_energy_and_motion": "C 83%, Al 17%; stretches Al–C"}, {"frequency_cm-1": 508, "symmetry": "B1g", "allowed_in": "neither Raman nor infrared", "gruneisen_parameter": 0.76, "slope_cm-1_per_GPa": 2.1, "kinetic_energy_and_motion": "Al 82%, C 15%"}, {"frequency_cm-1": 520, "symmetry": "A1g", "allowed_in": "Raman", "gruneisen_parameter": 0.8, "slope_cm-1_per_GPa": 2.3, "kinetic_energy_and_motion": "Al 88%"}, {"frequency_cm-1": 531, "symmetry": "A2u", "allowed_in": "infrared", "gruneisen_parameter": 1.69, "slope_cm-1_per_GPa": 5.0, "kinetic_energy_and_motion": "Al 34%, C 33%, N 33%; stretches Al–C and Al–N"}, {"frequency_cm-1": 619, "symmetry": "B2u", "allowed_in": "neither Raman nor infrared", "gruneisen_parameter": 1.09, "slope_cm-1_per_GPa": 3.8, "kinetic_energy_and_motion": "C 82%, Al 18%; stretches Al–C"}, {"frequency_cm-1": 647, "symmetry": "E1u", "allowed_in": "infrared", "gruneisen_parameter": 1.54, "slope_cm-1_per_GPa": 5.5, "kinetic_energy_and_motion": "N 70%, Al 30%; stretches Al–N"}, {"frequency_cm-1": 647, "symmetry": "E2g", "allowed_in": "Raman", "gruneisen_parameter": 1.54, "slope_cm-1_per_GPa": 5.5, "kinetic_energy_and_motion": "N 70%, Al 30%; stretches Al–N"}, {"frequency_cm-1": 659, "symmetry": "A2u", "allowed_in": "infrared", "gruneisen_parameter": 1.19, "slope_cm-1_per_GPa": 4.4, "kinetic_energy_and_motion": "C 71%, N 18%; stretches Al–C"}, {"frequency_cm-1": 758, "symmetry": "E2u", "allowed_in": "neither Raman nor infrared", "gruneisen_parameter": 1.32, "slope_cm-1_per_GPa": 5.6, "kinetic_energy_and_motion": "C 71%, Al 29%; stretches Al–C"}, {"frequency_cm-1": 758, "symmetry": "E1g", "allowed_in": "Raman", "gruneisen_parameter": 1.32, "slope_cm-1_per_GPa": 5.6, "kinetic_energy_and_motion": "C 71%, Al 29%; stretches Al–C"}, {"frequency_cm-1": 759, "symmetry": "E1u", "allowed_in": "infrared", "gruneisen_parameter": 1.33, "slope_cm-1_per_GPa": 5.6, "kinetic_energy_and_motion": "C 71%, Al 29%; stretches Al–C"}, {"frequency_cm-1": 760, "symmetry": "E2g", "allowed_in": "Raman", "gruneisen_parameter": 1.33, "slope_cm-1_per_GPa": 5.6, "kinetic_energy_and_motion": "C 72%, Al 28%; stretches Al–C"}, {"frequency_cm-1": 786, "symmetry": "B1g", "allowed_in": "neither Raman nor infrared", "gruneisen_parameter": 1.12, "slope_cm-1_per_GPa": 4.9, "kinetic_energy_and_motion": "N 82%, Al 17%; stretches Al–N"}, {"frequency_cm-1": 806, "symmetry": "A2u", "allowed_in": "infrared", "gruneisen_parameter": 1.19, "slope_cm-1_per_GPa": 5.3, "kinetic_energy_and_motion": "C 45%, N 40%, Al 15%; stretches Al–C and Al–N"}, {"frequency_cm-1": 848, "symmetry": "B2u", "allowed_in": "neither Raman nor infrared", "gruneisen_parameter": 1.16, "slope_cm-1_per_GPa": 5.5, "kinetic_energy_and_motion": "C 78%, Al 22%; stretches Al–C"}, {"frequency_cm-1": 858, "symmetry": "A1g", "allowed_in": "Raman", "gruneisen_parameter": 1.16, "slope_cm-1_per_GPa": 5.5, "kinetic_energy_and_motion": "C 73%, Al 27%; stretches Al–C"}, {"frequency_cm-1": 860, "symmetry": "B1g", "allowed_in": "neither Raman nor infrared", "gruneisen_parameter": 1.16, "slope_cm-1_per_GPa": 5.5, "kinetic_energy_and_motion": "C 71%, Al 28%; stretches Al–C"}], "bulk_modulus_GPa": 180, "percent_change_of_axes_for_1_percent_of_volume": {"a": 0.31, "c": 0.38}}, "structure": {"cell": {"a": 3.328, "c": 20.806}, "sites": [["Al", "2c", "1/3", "2/3", 0.25], ["Al", "4e", 0, 0, 0.1541], ["Al", "4f", "1/3", "2/3", 0.0479], ["C", "2a", 0, 0, 0], ["C", "4f", "1/3", "2/3", 0.14], ["N", "2b", 0, 0, 0.25]], "relaxed_in": "r²SCAN", "starting_structure": "a measured one from the Crystallography Open Database"}, "ground_state": {"method": "r²SCAN", "program": "dft", "energy_above_hull_meV_per_atom": 47, "magnetic_order": "none"}, "notes_on_the_results": {"notes": ["A separate calculation of its harmonic spectrum, by frozen waves, found no imaginary mode at its own wavevectors.", "The remaining notes are on the crystal's structure and ground state.", "The crystal's relaxation began in space group P6_3mc with 18 atoms in the primitive cell, and ended within 0.03 Å of the higher symmetry of space group P6_3/mmc."]}, "run_times": {"this_property": ["r²SCAN relaxation in a fixed cell, 5 runs (18 atoms, 242 k-points): from 6 s (1 step) to 14 s (5 steps) on 16 vCPUs, summing to 45 s.", "r²SCAN DFPT Γ-point phonons with their ground state, 3 runs (18 atoms, 128 k-points): 18 to 23 s each on 16 vCPUs, summing to 62 s.", "Together these used 29 vCPU-minutes."]}}